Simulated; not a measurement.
{"reaction": "[Sb(OH)₄]⁻ + C₄H₆O₆ ⇌ [Sb(C₄H₃O₆)(OH)(H₂O)]⁻ + 2 H₂O", "what": "Exchange of hydroxide, oxide or water for C₄H₆O₆, to give Sb(III) with 1 × L-tartrate, at a net charge of −1", "ligand": {"name": "L-tartrate", "as_a_neutral_molecule": "C₄H₆O₆", "SMILES_without_its_movable_protons,_and_with_its_donors_numbered": "[O-:2]C(=[O:3])[C@H]([O-:1])[C@@H]([O-:6])C([O-:4])=[O:5]"}, "about": "An equilibrium in water at 25 °C and infinite dilution, of the sort that decides what wet etches, cleans and polishes dissolve and keep in solution. A complex here has one central atom, and is given in its lowest form found, with whatever number of bound waters that has. Ions and ligands are crossed to fill series, so many of these species would really precipitate, polymerise or react further, or form too slowly to be seen, and none of that is considered.", "series": ["Exchange of hydroxide, oxide or water for C₄H₆O₆, to give M(III) with 1 × L-tartrate, at a net charge of −1", "Exchange of hydroxide, oxide or water for L, with a charge of 0, to give Sb(III) with 1 × L, at a net charge of −1", "Exchange of hydroxide, oxide or water for C₄H₆O₆, to give Sb(III) with n × L-tartrate, at a net charge of −1", "Exchange of hydroxide, oxide or water for C₄H₆O₆, to give Sb(III) with 1 × L-tartrate, at a net charge of q"], "method": {"solvent": "There are two models of the water, both inside a continuum. The fuller one gives each solute 12 explicit outer waters, beyond any that are bound to its centre. The other has no outer waters. The continuum has no hydrogen bonds, and hydrates small or highly charged ions too weakly, so without outer waters a reaction that neutralises charge is often too favourable by many powers of ten.", "structures": "The learned potential OrbMol-v2, with a cheap continuum and corrections from DFT, searched the number of bound waters, the donors, the protons' places, the shape and the conformation. The lowest forms were then relaxed in B3LYP-D4 by PySCF, in C-PCM water with SMD's radii, with def2-SVP on H to F, def2-TZVP on heavier atoms (less the main groups' f functions), and diffuse functions on N, chalcogens and halogens. They were ranked by their free energy in ωB97M-V, the main method, less 8 kJ/mol for each bound water, which is our estimate of its gain from outer waters. The lowest was given outer waters, as were any close second and any likely form with one or two more bound waters, which may last only among outer ones. The lowest of those was then taken, by that method and the potential's vibrations, or by DFT's own where those were in doubt. It's used in every method. The model with no outer waters uses the form from which that cluster was begun, which needn't be its own lowest. Except under its clusters, a species is described below as it is with no outer waters.", "outer_waters": "The learned potential searched about 250 arrangements of the outer waters on that form, and B3LYP-D4 relaxed the whole of the likeliest cluster in which the solute keeps its protons and ligands. Its vibrations are from one-sided differences of DFT's forces, less the potential's estimate of their anharmonic error. A solute X has the chemical potential of X(H₂O)₁₂, less that of (H₂O)₁₂ at a twelfth of the liquid's concentration. One minimum so stands for the liquid's many arrangements. Bound waters may come off as it relaxes, which leaves more than 12 outer ones, and those further ones are subtracted at water's own chemical potential. The solute's conformation isn't searched again among the waters, so it may keep an inner hydrogen bond that they would really open. A free ligand, or an ion with only water's ligands, usually has the mean of two or three independent searches. Any CCSD(T) value with outer waters is ωB97M-V's, plus what CCSD(T) changes in the reaction without them, in which each proton is for this counted as H₃O⁺ less H₂O. There is none if a species has another form among the waters.", "free_energies": "All methods share the terms for nuclear motion: a rigid rotor with B3LYP-D4's unscaled harmonic vibrations, from differences of its forces, with Grimme's free-rotor entropy for modes under about 100 cm⁻¹. Small imaginary wavenumbers, which waters' nearly free turns often give, count as real. The terms include the spin's multiplicity and the symmetry number, which for a complex and its clusters is that of its donors on the nearest ideal polyhedron, halved if it's chiral and its ligand isn't. A linear complex has the whole molecule's, if that is larger. Other forms, conformers and orbital degeneracy aren't counted. Solutes are at 1 mol/L, and water is the pure liquid.", "energies": "Final energies are single points by PySCF, in the def2-TZVPD basis with density fitting, in SMD's continuum of water at 25 °C, with SMD18's radii for Br and I and at least 2 Å for each metal. Elements past Kr have def2's scalar-relativistic core potentials, and there is no other relativity, no spin–orbit coupling and no counterpoise correction. The second continuum is C-PCM, with 1.2 times the van der Waals radii (1.32 Å for H, and at least 2.4 Å for metals) and no surface tensions. The values in a vacuum are on the same structures. There most ions with two or more negative charges don't bind their last electrons, which only the basis holds in. CCSD(T) is a composite estimate of its basis limit in a vacuum, with ωB97M-V's solvation energy added: Hartree–Fock in quadruple zeta, MP2's correlation extrapolated from triple and quadruple zeta (both by PySCF), and Psi4's DLPNO-CCSD(T) less its local MP2 in triple zeta, with its normal cut-offs, but for a tight one on pairs and looser ones on triples. The bases are jun-cc-pV(n+d)Z for H, B to F and Al to Cl, cc-pwCVnZ for the d block, and aug-cc-pwCVnZ less its highest diffuse shell for the heavier p block, with core potentials from Cu on. The d block's outer cores and the heavier p block's d shells are correlated, and other cores are frozen. On 14 small reactions of ours, the local approximation was 0.014 eV (0.6% of their mean size) from canonical CCSD(T) on average, and at most 0.04 eV (3%), and bound every complex a little too weakly.", "water": "With outer waters, a water molecule's chemical potential is the step from (H₂O)₁₂ to (H₂O)₁₃, by the means of about 16 searches of each. Without them, it's that of one molecule in the continuum, at 55.34 mol/L.", "properties": "Charges, spins and Wiberg's bond orders are of ωB97M-V's orbitals in SMD, in intrinsic atomic orbitals that are built on the free atoms' Hartree–Fock orbitals. The frontier levels are that calculation's too, where the lowest empty one is often a diffuse state, and the dipole is about the centre of mass.", "tests": "Of 464 species that were searched again with twice the starts, 13 came out over 14 kJ/mol lower with outer waters, which is 2.5 powers of ten in a constant, and 13 as much higher. The largest fall was 25 kJ/mol. Of 925 searches of outer waters on ions that had several, 1 ended over 25 kJ/mol above their middle one, or the lower of two. Such a stray is left out, but wouldn't be noticed in a complex with a ligand, which nearly always has only one. In 189 reactions with no outer waters, ωB97M-V/def2-QZVPPD was 2.9 kJ/mol from the main method on average (4.2% of their free energies' mean size). In 189 reactions with no outer waters, ωB97M-V by Psi4 was 0.9 kJ/mol from the main method on average (1.3% of their free energies' mean size).", "runs": "The runs below include those on rival forms, whose warnings needn't apply to the forms that are used."}, "results": [{"model": "with 12 outer waters", "equation": "[Sb(OH)₄]⁻ + C₄H₆O₆ ⇌ [Sb(C₄H₃O₆)(OH)(H₂O)]⁻ + 2 H₂O", "known_error": "We found too few measured constants of this sort to check it. As a rough guide, this is the check of our binding constants. Against 553 binding constants that were measured, or follow from measured constants, ωB97M-V's values with 12 outer waters were 2.5 powers of ten off on average (50% of their mean size), with a mean error of +1.8.", "scatter": "Independent searches of one solute's outer waters scatter by about 6 kJ/mol, which here is a standard deviation of about 1.3 in the value.", "log₁₀ K of exchange": {"ωB97M-V": 15.3, "PBE0-D3(BJ)": 14.8, "r²SCAN-D4": 13.2}, "agreement": "The 3 methods agree in sign, and span 2.1, or 14% of ωB97M-V's value. They share the structures and the model of the water, whose errors aren't in that spread."}, {"model": "with no outer waters", "equation": "[Sb(OH)₄]⁻ + C₄H₆O₆ ⇌ [Sb(C₄H₃O₆)(OH)]⁻ + 3 H₂O", "known_error": "We found too few measured constants of this sort to check it. As a rough guide, this is the check of our binding constants. Against 553 binding constants that were measured, or follow from measured constants, ωB97M-V's values with no outer waters were 9.3 powers of ten off on average (185% of their mean size), with a mean error of +9.3.", "log₁₀ K of exchange": {"ωB97M-V": 16.0, "PBE0-D3(BJ)": 16.5, "r²SCAN-D4": 14.9, "LC-ωPBE-D3(BJ)": 17.3, "CCSD(T)": 17.6}, "agreement": "The 5 methods agree in sign, and span 2.7, or 17% of ωB97M-V's value. They share the structures and the model of the water, whose errors aren't in that spread.", "in_another_continuum": {"ωB97M-V in C-PCM": 12.2}}], "free_energy's_parts_kJ_per_mol": {"ωB97M-V energy in a vacuum": -5.4, "ωB97M-V SMD solvation": -52.4, "B3LYP-D4 nuclear motion, with spin and symmetry": -33.5, "total with no outer waters": -91.2, "ωB97M-V change to the model with outer waters": 4.2, "total with 12 outer waters": -87.1}, "species": [{"species": "[Sb(OH)₄]⁻", "spin": "singlet", "coordination_number": 4, "shape": "seesaw", "bonds_to_the_centre": [{"donor": "OH", "B3LYP-D4_lengths_Å": [2.046, 2.047, 2.145, 2.206], "ωB97M-V_bond_orders": [0.63, 0.63, 0.52, 0.46]}], "ωB97M-V_charges_e": {"Sb": 1.53, "OH, on average": -0.63}, "most_positive_proton": {"on": "O", "ωB97M-V_charge_e": 0.38, "B3LYP-D4_bond_length_Å": 0.971}, "ωB97M-V_levels_eV": {"highest filled": -8.727, "lowest empty": 1.057}, "ωB97M-V_dipole_D": 5.67, "ωB97M-V_SMD_solvation_energy_kJ_per_mol": -292.5, "CCSD_T1_diagnostic": 0.0166, "B3LYP-D4_zero_point_energy_kJ_per_mol": 130.6, "symmetry_number": 2, "searched": {"relaxations by the learned potential": 264, "constitutions ranked by DFT": 8, "forms that DFT began to relax": 7}, "other_forms": [{"form": "[SbO(OH)₂]⁻", "spin": "singlet", "shape": "trigonal pyramidal", "donors": {"OH": 2, "O": 1}, "free_energy_above_it_with_no_outer_waters_kJ_per_mol": {"ωB97M-V": 14.5, "PBE0-D3(BJ)": 12.0, "r²SCAN-D4": 15.4, "LC-ωPBE-D3(BJ)": 11.3}}], "its_clusters_with_outer_waters": [{"hydrogen_bonds_given_to_the_outer_waters": 3, "hydrogen_bonds_taken_from_them": 6, "ωB97M-V_charge_on_them_e": -0.43, "B3LYP-D4_bonds_to_the_centre_Å": {"OH": [2.039, 2.039, 2.157, 2.272]}, "ωB97M-V_chemical_potential_less_that_with_no_outer_waters_kJ_per_mol": -0.2}, {"hydrogen_bonds_given_to_the_outer_waters": 4, "hydrogen_bonds_taken_from_them": 6, "ωB97M-V_charge_on_them_e": -0.41, "B3LYP-D4_bonds_to_the_centre_Å": {"OH": [2.044, 2.045, 2.158, 2.257]}, "ωB97M-V_chemical_potential_less_that_with_no_outer_waters_kJ_per_mol": 1.3}, {"hydrogen_bonds_given_to_the_outer_waters": 4, "hydrogen_bonds_taken_from_them": 8, "ωB97M-V_charge_on_them_e": -0.54, "B3LYP-D4_bonds_to_the_centre_Å": {"OH": [2.044, 2.053, 2.189, 2.212]}, "ωB97M-V_chemical_potential_less_that_with_no_outer_waters_kJ_per_mol": -2.4}]}, {"species": "C₄H₆O₆", "spin": "singlet", "the_ligands'_movable_protons_are_on": {"carboxyl O": 2, "alcohol O": 2}, "most_positive_proton": {"on": "O", "ωB97M-V_charge_e": 0.438, "B3LYP-D4_bond_length_Å": 0.977}, "ωB97M-V_most_negative_donor's_charge_e": -0.63, "ωB97M-V_levels_eV": {"highest filled": -10.452, "lowest empty": 0.773}, "ωB97M-V_dipole_D": 5.71, "ωB97M-V_SMD_solvation_energy_kJ_per_mol": -78.4, "CCSD_T1_diagnostic": 0.0147, "B3LYP-D4_zero_point_energy_kJ_per_mol": 299.2, "symmetry_number": 1, "searched": {"relaxations by the learned potential": 220, "constitutions ranked by DFT": 1, "forms that DFT began to relax": 5}, "its_clusters_with_outer_waters": [{"hydrogen_bonds_given_to_the_outer_waters": 3, "hydrogen_bonds_taken_from_them": 6, "ωB97M-V_charge_on_them_e": 0.05, "ωB97M-V_chemical_potential_less_that_with_no_outer_waters_kJ_per_mol": 4.9}, {"hydrogen_bonds_given_to_the_outer_waters": 4, "hydrogen_bonds_taken_from_them": 5, "ωB97M-V_charge_on_them_e": 0.13, "ωB97M-V_chemical_potential_less_that_with_no_outer_waters_kJ_per_mol": 5.6}, {"hydrogen_bonds_given_to_the_outer_waters": 3, "hydrogen_bonds_taken_from_them": 4, "ωB97M-V_charge_on_them_e": 0.14, "ωB97M-V_chemical_potential_less_that_with_no_outer_waters_kJ_per_mol": -3.9}]}, {"species": "[Sb(C₄H₃O₆)(OH)]⁻", "spin": "singlet", "coordination_number": 3, "shape": "distorted trigonal pyramidal", "bonds_to_the_centre": [{"donor": "alcohol O of C₄H₃O₆", "B3LYP-D4_lengths_Å": [2.019], "ωB97M-V_bond_orders": [0.67]}, {"donor": "carboxyl O of C₄H₃O₆", "B3LYP-D4_lengths_Å": [2.101], "ωB97M-V_bond_orders": [0.53]}, {"donor": "OH", "B3LYP-D4_lengths_Å": [1.984], "ωB97M-V_bond_orders": [0.79]}], "ωB97M-V_charges_e": {"Sb": 1.69, "C₄H₃O₆": -2.13, "OH": -0.55}, "the_ligands'_movable_protons_are_on": {"alcohol O": 1}, "most_positive_proton": {"on": "O", "ωB97M-V_charge_e": 0.393, "B3LYP-D4_bond_length_Å": 0.984}, "ωB97M-V_levels_eV": {"highest filled": -9.736, "lowest empty": 0.393}, "ωB97M-V_dipole_D": 18.3, "ωB97M-V_SMD_solvation_energy_kJ_per_mol": -330.9, "CCSD_T1_diagnostic": 0.0176, "B3LYP-D4_zero_point_energy_kJ_per_mol": 245.8, "symmetry_number": 1, "searched": {"relaxations by the learned potential": 264, "constitutions ranked by DFT": 32, "forms that DFT began to relax": 9}, "other_forms": [{"form": "[Sb(C₄H₃O₆)(OH)(H₂O)]⁻", "spin": "singlet", "shape": "seesaw", "donors": {"carboxyl O of C₄H₃O₆": 1, "alcohol O of C₄H₃O₆": 1, "OH": 1, "H₂O": 1}, "the_ligands'_movable_protons_are_on": {"alcohol O": 1}, "free_energy_above_it_with_no_outer_waters_kJ_per_mol": {"ωB97M-V": 6.6, "PBE0-D3(BJ)": 7.4, "r²SCAN-D4": 4.2, "LC-ωPBE-D3(BJ)": 9.4}}, {"form": "[Sb(C₄H₂O₆)(H₂O)]⁻", "spin": "singlet", "shape": "seesaw", "donors": {"carboxyl O of C₄H₂O₆": 1, "alcohol O of C₄H₂O₆": 2, "H₂O": 1}, "free_energy_above_it_with_no_outer_waters_kJ_per_mol": {"ωB97M-V": 7.5, "PBE0-D3(BJ)": 6.9, "r²SCAN-D4": 4.1, "LC-ωPBE-D3(BJ)": 8.1}}], "B3LYP-D4_harmonic_wavenumbers_cm⁻¹": "49 68 83 124 151 179 205 231 283 297 331 376 488 528 542 558 584 612 632 678 714 804 846 904 910 991 1077 1121 1140 1222 1258 1287 1311 1344 1366 1422 1622 1705 3051 3073 3412 3507", "B3LYP-D4_atoms_Å": "Sb 0.000 0.000 0.000; O -1.856 0.845 0.507; C -2.446 1.523 -0.450; O -3.504 2.115 -0.286; C -1.712 1.531 -1.803; O -0.627 0.629 -1.813; C -1.274 2.962 -2.159; O -0.366 3.488 -1.200; C -0.624 3.014 -3.565; O -1.292 2.584 -4.534; O 0.534 3.513 -3.602; H -2.454 1.219 -2.557; H -2.184 3.585 -2.193; O 0.982 1.665 0.447; H 0.393 3.786 -1.750; H 0.578 2.414 -0.057", "its_clusters_with_outer_waters": [{"its_form_in_this_cluster": {"form": "[Sb(C₄H₃O₆)(OH)(H₂O)]⁻", "spin": "singlet", "shape": "seesaw", "donors": {"carboxyl O of C₄H₃O₆": 1, "alcohol O of C₄H₃O₆": 1, "OH": 1, "H₂O": 1}, "the_ligands'_movable_protons_are_on": {"alcohol O": 1}}, "hydrogen_bonds_given_to_the_outer_waters": 1, "hydrogen_bonds_taken_from_them": 8, "ωB97M-V_charge_on_them_e": -0.37, "B3LYP-D4_bonds_to_the_centre_Å": {"alcohol O of C₄H₃O₆": [2.021], "carboxyl O of C₄H₃O₆": [2.206], "OH": [2.01], "H₂O": [2.388]}, "ωB97M-V_chemical_potential_less_that_with_no_outer_waters_kJ_per_mol": -21.2}], "the_first_cluster's_B3LYP-D4_atoms_Å": "Sb 0.000 0.000 0.000; O -2.126 -0.457 0.366; C -2.916 -0.247 -0.633; O -4.132 -0.467 -0.616; C -2.249 0.326 -1.894; O -0.848 0.297 -1.811; C -2.773 1.755 -2.142; O -2.489 2.604 -1.037; C -2.151 2.358 -3.414; O -2.326 1.754 -4.504; O -1.497 3.423 -3.251; H -2.583 -0.297 -2.739; H -3.863 1.692 -2.297; O -0.329 1.876 0.644; H -2.068 3.398 -1.428; H -1.050 2.255 0.090; O -4.593 5.454 1.832; H -4.286 4.526 1.685; H -3.786 5.987 1.793; O 2.046 3.777 -5.502; H 2.921 4.073 -5.792; H 1.728 3.122 -6.180; O 0.861 1.941 -7.125; H -0.025 2.376 -7.165; H 0.731 1.275 -6.409; O -1.644 3.143 -6.834; H -1.915 2.615 -6.046; H -1.271 3.956 -6.425; O -4.250 -0.171 -4.915; H -4.607 0.057 -5.786; H -3.559 0.513 -4.743; O 1.837 0.834 -1.279; H 2.513 1.237 -0.710; H 1.624 1.508 -1.988; O 0.253 0.382 -4.892; H -0.690 0.629 -4.859; H 0.658 1.014 -4.259; O -1.678 2.071 2.996; H -1.290 2.787 3.521; H -1.088 1.982 2.204; O 1.188 2.505 -3.225; H 1.650 2.986 -3.951; H 0.306 2.924 -3.155; O -3.817 2.842 1.427; H -3.424 2.756 0.532; H -3.080 2.608 2.043; O -5.472 0.593 1.629; H -5.070 0.075 0.902; H -4.947 1.425 1.612; O -0.443 5.100 -5.203; H 0.478 4.780 -5.305; H -0.818 4.528 -4.494"}], "run_times": ["a search by a learned potential (OrbMol-v2, with a cheap continuum), with single points by B3LYP-D4 in C-PCM water in PySCF, 2 runs (3 to 9 atoms): 18 to 67 s each on 8 vCPUs (AMD EPYC).", "relaxation of the likeliest forms by B3LYP-D4 in C-PCM water, in PySCF, 3 runs (3 to 12 atoms): 17 to 128 s each on 4 vCPUs (AMD EPYC).", "a search by a learned potential (OrbMol-v2, with a cheap continuum), with single points and forces by B3LYP-D4 in C-PCM water in PySCF (12 atoms): 98 s on 8 vCPUs (AMD EPYC).", "vibrations by B3LYP-D4 in C-PCM water, in PySCF, 3 runs (3 to 9 atoms): 5 to 127 s each on 4 vCPUs (AMD EPYC).", "def2-TZVPD single points in PySCF, in four functionals in SMD water, and in ωB97M-V also in C-PCM and a vacuum, 13 runs (3 to 19 atoms): 11 to 751 s each on 4 vCPUs (AMD EPYC).", "a search for forms with more bound waters by a learned potential (OrbMol-v2, with a cheap continuum), with single points by B3LYP-D4 in C-PCM water in PySCF, 2 runs (12 to 22 atoms): 28 to 55 s each on 8 vCPUs (AMD EPYC, Intel Xeon).", "a search of outer waters by a learned potential (OrbMol-v2, with a cheap continuum), 9 runs (45 to 58 atoms): 600 to 1,247 s each on 32 vCPUs (AMD EPYC, Intel Xeon).", "relaxation with outer waters by B3LYP-D4 in C-PCM water, in PySCF, 8 runs (45 to 55 atoms): 500 to 1,493 s each on 16 vCPUs (AMD EPYC, Intel Xeon).", "vibrations with outer waters by B3LYP-D4 in C-PCM water, in PySCF, 11 runs (45 to 52 atoms): 1,365 to 2,104 s each on 32 vCPUs (AMD EPYC, Intel Xeon).", "def2-TZVPD single points in PySCF, in three functionals in SMD water, 6 runs (45 to 52 atoms): 596 to 1,033 s each on 16 vCPUs (AMD EPYC, Intel Xeon).", "a search by a learned potential (OrbMol-v2, with a cheap continuum), with single points by B3LYP-D4 in C-PCM water in PySCF (16 atoms): 230 s on 16 vCPUs (AMD EPYC).", "relaxation of the likeliest forms by B3LYP-D4 in C-PCM water, in PySCF, 3 runs (16 to 22 atoms): 200 to 795 s each on 8 vCPUs (AMD EPYC, Intel Xeon).", "vibrations by B3LYP-D4 in C-PCM water, in PySCF, 4 runs (16 to 19 atoms): 182 to 409 s each on 16 vCPUs (AMD EPYC).", "a search by a learned potential (OrbMol-v2, with a cheap continuum), with single points and forces by B3LYP-D4 in C-PCM water in PySCF (25 atoms): 563 s on 16 vCPUs (AMD EPYC).", "def2-TZVPD single points in PySCF, in three functionals in SMD water, 3 runs (52 to 58 atoms): 873 to 1,108 s each on 32 vCPUs (AMD EPYC, Intel Xeon).", "relaxation with outer waters by B3LYP-D4 in C-PCM water, in PySCF (58 atoms): 1,667 s on 32 vCPUs (AMD EPYC)."]}